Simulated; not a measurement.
{"formula": "KVNiAs2", "space_group": "I-4m2", "property": "band gap", "method": {"name": "HSE06, without phonons or spin–orbit coupling", "program": "dft", "known_error": "In our tests on 44 magnetic insulators of 3d metals, HSE06 missed the measured gap, mostly an edge of absorption, by 0.7 eV on average, and was usually too wide."}, "notes": ["Whether the gap is direct is judged in the zone of the magnetic cell, which is twice as large as the crystal's primitive cell and folds its bands.", "HSE06 can open a false gap in a magnetic chalcogenide, pnictide or intermetallic compound of V, Cr, Fe, Co or Ni that is really a metal, or make a real gap far too wide: in one of our tests three times the measured one.", "The remaining notes are on the crystal's structure and ground state.", "r²SCAN can choose the wrong magnetic order, or give one to a crystal that really has none."], "caution": "The crystal's structure or ground state is in some doubt; see the notes after the results.", "values": {"band_gap_eV": 0.85, "gap_type": "indirect, but nearly direct", "least_direct_gap_eV": 0.87, "sizes_of_the_largest_moments_within_atomic_spheres_μB": {"V": 1.18}}, "structure": {"cell": {"a": 3.877, "c": 13.96}, "sites": [["K", "2a", 0, 0, 0], ["V", "2c", 0, 0.5, 0.25], ["Ni", "2d", 0, 0.5, 0.75], ["As", "4e", 0, 0, 0.3501]], "relaxed_in": "r²SCAN", "starting_structure": "a guess, made by putting other elements into another crystal's structure, and relaxing or resizing it with learned potentials"}, "ground_state": {"method": "r²SCAN", "program": "dft", "energy_above_hull_meV_per_atom": 0, "band_gap_eV": 0.16, "magnetic_order": "antiferromagnetic"}, "notes_on_the_results": {"notes": ["The remaining notes are on the crystal's structure and ground state.", "Calculated moments can open a gap as narrow as this crystal's in one that is really a metal, as r²SCAN's do in TaSe₂, though a real gap may also be wider."]}, "run_times": {"this_property": ["HSE06 single point with band energies, 2 runs (10 atoms, 36 k-points, spin-polarised): 70 s (bands at 11 k-points) and 76 s (bands at 4 k-points) on 16 vCPUs (Intel Xeon).", "HSE06 single point (10 atoms, 36 k-points, spin-polarised): 56 s on 16 vCPUs (Intel Xeon).", "Together these used 54 vCPU-minutes."]}}